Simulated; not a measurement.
{"formula": "Rb3As", "space_group": "P6_3/mmc", "property": "infrared spectrum", "method": {"name": "r²SCAN+rVV10, from the harmonic vibrations at Γ and the Born charges, with the response to a field in r²SCAN", "program": "dft", "known_error": "In our tests of r²SCAN on 200 measured infrared and Raman lines of 41 crystals, half of the frequencies were within 1.6% and nine in ten within 7%, soft ones worst, but no intensity was compared with a measurement."}, "notes": ["Only a few kinds of bond are examined in naming a mode's motion, so it may also stretch others.", "The lines are at their harmonic, transverse frequencies. Stability away from Γ wasn't calculated. Intensities are areas, averaged over directions and for a mole of the formula as it's written. A relative one has the largest as 100, and is null where symmetry forbids the line. Brackets give the direction of the field that is absorbed. Only the main shares of the kinetic energy are given."], "caution": "Some of these results are doubtful; see the notes after them.", "values": {"infrared_active_lines": 4, "strongest_line_cm-1": null}, "structure": {"cell": {"a": 6.023, "c": 10.624}, "sites": [["Rb", "2b", 0, 0, 0.25], ["Rb", "4f", "1/3", "2/3", 0.5818], ["As", "2c", "1/3", "2/3", 0.25]], "relaxed_in": "r²SCAN+rVV10", "starting_structure": "a calculated one from the Materials Project"}, "ground_state": {"method": "r²SCAN+rVV10", "program": "dft", "energy_above_hull_meV_per_atom": 0, "magnetic_order": "none"}, "notes_on_the_results": {"notes": ["In r²SCAN+rVV10 the gap is only 0.14 eV, under the 0.3 eV that we ask of an infrared spectrum. So the spectrum's numbers are only as calculated, and none but the number of lines counts as a value.", "By symmetry, the optical modes are A1g + E1g + 3E2g, seen in Raman spectra alone; 2A2u + 2E1u, seen in infrared spectra alone; and 3B1g + B2u + E2u, seen in neither.", "The second strongest line, at 91 cm⁻¹, is 82% as strong as the strongest, so a small error could make them change places.", "The Born charges, as means over directions and each element's atoms, are 0.88 for Rb and −2.63 for As.", "The remaining notes are on the crystal's structure and ground state.", "In r²SCAN+rVV10, a gap as narrow as this crystal's is often half the real one, or less."]}, "run_times": {"this_property": ["r²SCAN+rVV10 finite-difference Γ-point phonons with their ground state, 2 runs (8 atoms): 49 s (144 k-points) and 2.0 min (600 k-points) on 16 vCPUs (AMD EPYC).", "r²SCAN DFPT permittivity and Born charges with their ground state (8 atoms, 144 k-points, further k-points of its own for the field's response): 49 s on 16 vCPUs (AMD EPYC).", "Together these used 58 vCPU-minutes."]}}